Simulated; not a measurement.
{"film": "amorphous In–Ga oxide (In:Ga = 1:1)", "defect": "an oxygen vacancy", "series": "Oxygen vacancies in amorphous In–Ga oxide (In:Ga = 1:1), from site to site", "method": "Plane-wave PAW DFT in our DFT code, at the one k-point (¼, ¼, ¼) and at the film's own fixed lattice. r²SCAN found the structures, with the middle of a smooth cutoff at 330 eV in the searches and then at 540 eV. HSE06, DD-PBE0 and HISS are single points at those structures, at 510 eV. DD-PBE0 has 1/ε∞ = 0.275 of exact exchange, by the film's calculated ε∞, and HISS is a double range-separated hybrid. An even number of electrons was relaxed without spin, and then tested for a lower magnetic state in r²SCAN, but in the hybrids only at saddles with a narrow gap. \"HSE06, relaxed\" is no single point, but has each structure converged again in HSE06. At each charge DFT relaxed starting structures about the site, and for a full shell that stayed there a learned potential proposed more. The lowest form at the site was taken, which needn't be the lowest in the cell. Where hops were searched, it then settled, step by step, into any lower minimum that it reaches with its electrons kept, either over less than 0.2 eV or, if that minimum is no hop away, by a way no higher than its lowest hop. Values are for the settled form unless they say otherwise. A vacancy lies at that O site of the perfect film which is left over when all O are matched to those by the least movement, so it can move while trapped electrons stay on some of the same metals. An ionised one often settles at another site, and its main level then includes that move. Annealing, which wasn't done, would let an ionised one find lower sites and the glass close up further about it, and so raise its levels. A formation energy has the Fermi level at the conduction edge, counts O from ½O₂ and H from ½H₂ at rest, and has Kumagai and Oba's correction for a charge's images. A level (q/q′) is the Fermi level at which those charges tie. Levels are counted from the same method's conduction edge in the perfect cell, with its atoms at rest, so a negative one is in the gap and a positive one in the band. That edge is at Γ, from a 2×2×2 mesh. Electrons that spread over more than a quarter of the atoms are the band's, and give no value. Atoms' shares and charges, lengths and harmonic wavenumbers are r²SCAN's. A free energy adds the ideal gas and three modes for each atom that comes or goes, and no other change in the film's vibrations or edges. To see whether the glass itself had relaxed, each full shell's form was undone, with any missing O put back in the best of up to 25 holes. A form one hop away wasn't, and may include such a gain. It's the end of one of the lowest few hops, and others may end lower. In, Ga and Zn count as bonded to O within 2.65, 2.35 and 2.5 Å, and to H within 2.45, 2.2 and 2.25. A bond to O is broken or made if it passes that by 0.15 Å on both sides. Coordinates are in Å from the O, the vacant site, the H or the middle of two H.", "film's_making": "The film is modelled by 8 cubic, periodic and stoichiometric cells of 180 atoms, with no surface and no hydrogen of their own. A learned potential cooled each from a melt, at 10 K/ps from 1,900 to 700 K, at no pressure. r²SCAN relaxed the cells to zero pressure, though a cube keeps a shear stress of about 1 GPa, and aged them: it put a vacancy (neutral, and +2) or a proton at each O, or a hydride beside each metal atom, relaxed, undid that and relaxed again, and kept any form that was over 0.04 eV lower with no O–O or metal–metal bond. A wider search can still find lower ones. A sputtered or ALD film isn't made so, and its structure may differ.", "known_errors": "At 34 sites r²SCAN's search was repeated with twice the effort and another seed. Of their 60 forms, 49 kept their energy within 0.05 eV. Seven came out lower, by up to 0.4 eV (about 30% of r²SCAN's gap), and four higher, by up to 0.75. Forms in five compositions were relaxed again in cells eight times as large, in r²SCAN at the lower cutoff and with no new search. Some bare vacancies then gave their electrons to the band, and fell by 0.4 to 1.5 eV (30% of r²SCAN's gap or more), so the small cell can hold forms that a film wouldn't. They were all three neutral ones whose filled level lay within 0.3 eV of the conduction edge, three of 13 from there to 0.7, and seven of nine at +1 within 0.6, but none of 13 deeper forms. With electrons kept at the defect, 39 levels moved by 0.05 eV (root mean square; 4% of that gap), and 81 formation energies by 0.06, but 20 others, in which more than five atoms move over 0.5 Å, by 0.18 (15%). At the same structures, 16 r²SCAN levels differed in VASP by 0.04 eV, and 40 formation energies by 0.07 (root mean squares; 3 and 5% of the gap). From each method's conduction edge, 29 levels lay on average 0.57 eV higher in r²SCAN than in the RPA with G₀W₀'s edge, and 0.40 higher in HSE06 (19 and 14% of G₀W₀'s gap). DD-PBE0's and HISS's differed from the RPA's by 2 and 5% of it (root mean squares), though their gaps are 17% wider. Where the ionised vacancy barely stays at its site, how far it settles depends on the search. ", "lab_check": "We found no measured thermodynamic level or formation energy of this defect in an amorphous film, so those and their trends with composition are unchecked. In crystalline ZnO, each method makes the vacancy deep, with no stable +1 charge, as is observed. Its filled level's depth there was 32% (1.0 eV) less than its absorption peak's energy in HSE06, which misses our bar of 0.8 eV, and 9 to 11% less in DD-PBE0 and HISS. With no bar set, 53 neutral vacancies' filled levels in amorphous InGaZnO₄ were compared with the mean optical depths of states in two sorts of transistor, which were put down to vacancies only by comparison with DFT. On average HSE06's were 17 and 31% too shallow, DD-PBE0's 36 and 13% too deep, and HISS's within 15%. HSE06's gap of amorphous InGaZnO₄ is 21% under measured ones, and DD-PBE0's and HISS's are 8 to 9% over.", "cell": {"atoms": "In36 Ga36 O108", "side_Å": 13.21, "film's_density_g/cm³": 6.02}, "site": "cell 2, site 105 (InGa2), an O that was chosen at random, apart from its cell's others, but its defect then led to a lower form of the cell, in which it needn't be a typical one", "that_O_in_the_perfect_film": {"its_metals_(and_how_many_O_each_has)": "Ga at 1.85 Å (4 O), Ga at 1.89 Å (4 O), In at 2.23 Å (6 O)", "Bader_charge_e": -1.31, "electron's_potential_energy_over_the_mean_at_O_eV": -0.05, "atoms_within_3.5_Å_xyz": "O 0.00 0.00 0.00; Ga -0.51 -1.19 -1.32; Ga -0.64 1.72 -0.44; In 1.66 -1.34 0.66; O 0.43 -2.71 -0.76; O 0.18 1.99 -2.07; O -2.30 -1.00 -1.61; O -0.31 2.96 0.86; O 0.25 -0.97 -3.00; O -2.49 2.00 -0.67; O 0.48 -2.54 2.00; O 3.03 -0.90 -1.05"}, "cell's_gap_eV": {"r²SCAN": 1.83, "HSE06": 2.87, "DD-PBE0": 3.8, "HISS": 3.83, "HSE06, relaxed": 2.91}, "calculated_static_permittivity_in_the_correction": 12.9, "charges": [{"charge": "+2", "starting_structures": "28, of which 7 went to another place or bonding", "has_settled_at_another_O_site": {"its_metals_(and_how_many_O_each_has)": "Ga at 1.94 Å (5 O), Ga at 1.98 Å (5 O), In at 2.18 Å (5 O)", "Bader_charge_e": -1.31, "electron's_potential_energy_over_the_mean_at_O_eV": 0.25}, "from_the_chosen_site_Å": 4.42, "film's_change": {"furthest_move": "O by 2.80 Å", "move_over_0.5_Å": "3 O, 1 In and 1 Ga", "bonds_broken": "3 In–O and 2 Ga–O", "bonds_made": "4 In–O and 3 Ga–O"}, "atoms_within_3.5_Å_xyz": "O 0.75 -1.67 -0.54; O -0.95 1.62 1.11; Ga 0.86 1.66 1.42; Ga 0.00 1.78 -1.53; O 1.48 1.97 -0.32; Ga 2.22 -1.14 0.58; O 1.94 0.24 1.90; Ga 0.71 -1.34 -2.37; O 0.68 0.52 -2.80; O -1.86 1.57 -1.71; In -2.33 0.21 2.02; O 1.46 -2.33 1.91; O -2.34 -1.07 -2.19; O 3.33 -0.33 -0.66; O -1.39 -1.96 2.42; In 0.02 -3.43 0.57", "formation_energy_eV": {"r²SCAN": 1.92, "HSE06": 2.03, "DD-PBE0": 2.85, "HISS": 3.02, "HSE06, relaxed": 2.06}, "of_which_the_images'_correction_in_r²SCAN_eV": 0.39, "formation_energy_at_the_chosen_site,_before_it_settles_eV": {"r²SCAN": 3.7, "HSE06": 3.89, "DD-PBE0": 4.71, "HISS": 4.94, "HSE06, relaxed": 3.94}}, {"charge": "+1", "starting_structures": "5, of which 5 gave electrons to the conduction band", "no_form": "r²SCAN found none here, and the hybrids weren't tried."}, {"charge": "0", "starting_structures": "27, of which 5 gave electrons to the conduction band", "trapped_electrons": {"of_the_highest_filled_level": "Ga with 3 O has 22% (and gains 0.63 e), In with 4 O has 18% (and gains 0.56 e)", "closest_of_those_metals": "Ga–In at 2.55 Å, against 2.94 in the perfect film"}, "film's_change": {"furthest_move": "Ga by 1.18 Å", "move_over_0.5_Å": "1 Ga and 2 O", "bonds_broken": "1 In–O", "bonds_made": "1 Ga–O"}, "atoms_within_3.5_Å_xyz": "Ga -0.19 -1.18 -1.07; In 1.62 -1.28 0.73; O -2.01 -1.00 -1.37; O 0.11 2.07 -2.03; Ga -1.03 2.78 -0.81; O 0.31 -1.02 -2.90; O -0.46 3.04 0.90; O 0.12 -3.12 -0.77; O 0.46 -2.55 2.04; O 2.52 2.12 1.14; O -2.71 2.08 -0.74", "trapped_electrons'_Kohn–Sham_level_eV": {"r²SCAN": -0.97, "HSE06": -1.61, "DD-PBE0": -2.47, "HISS": -2.21, "HSE06, relaxed": -1.73}, "formation_energy_eV": {"r²SCAN": 4.04, "HSE06": 3.82, "DD-PBE0": 3.85, "HISS": 4.12, "HSE06, relaxed": 3.8}, "a_lower_form_one_hop_away": {"hop": "the vacancy moves", "barrier_in_r²SCAN_eV": 1.62, "formation_energy_eV": {"r²SCAN": 2.94, "HSE06": 2.69, "DD-PBE0": 2.73, "HISS": 3.03, "HSE06, relaxed": 2.68}}}], "level_(+2/0)_from_the_conduction_edge_eV": {"r²SCAN": 1.06, "HSE06": 0.9, "DD-PBE0": 0.5, "HISS": 0.55, "HSE06, relaxed": 0.87}, "that_level_with_the_lower_forms_one_hop_away_eV": {"r²SCAN": 0.51, "HSE06": 0.33, "DD-PBE0": -0.06, "HISS": 0.01, "HSE06, relaxed": 0.31}, "stable_charge_at_the_conduction_edge,_before_any_hop": {"r²SCAN": "+2", "HSE06": "+2", "DD-PBE0": "+2", "HISS": "+2", "HSE06, relaxed": "+2"}, "those_methods_agree_on_it": true, "levels_with_every_charge_at_the_chosen_site_eV": {"(+2/0)": {"r²SCAN": 0.17, "HSE06": -0.04, "DD-PBE0": -0.43, "HISS": -0.41, "HSE06, relaxed": -0.07}}, "notes": ["Adding this defect and undoing it lowered the cell by 1.24 eV in r²SCAN, so the search began again from the lower cell, in which the chosen O may have moved, and all values are counted from that.", "In DD-PBE0, the other charge is the stable one after that hop."], "note_on_the_runs": "A run of rough relaxations has up to four, with the time of all and the steps of the longest.", "run_times": ["rough r²SCAN relaxations of a search, in our DFT code, 56 runs (179 to 180 atoms): 43 to 814 s each on 8 vCPUs (AMD EPYC, Intel Xeon).", "relaxations with a learned potential, and not DFT, 5 runs (179 atoms): 6 to 8 s each on one shared H100.", "r²SCAN relaxation and single point, in our DFT code, 6 runs (179 to 180 atoms): 189 to 601 s each on 8 vCPUs (AMD EPYC, Intel Xeon).", "rough r²SCAN relaxations of a search, in our DFT code, 24 runs (179 to 180 atoms): 173 to 1,818 s each on 4 vCPUs (AMD EPYC, Intel Xeon).", "single points in HSE06, DD-PBE0, HISS, with the search for lower states, in our DFT code, 4 runs (179 to 180 atoms): 42 to 49 s each on one H100.", "HSE06 relaxation and single point, in our DFT code, 4 runs (179 to 180 atoms): 24 to 45 s each on one H100.", "the molecule O₂ in each method, in our DFT code (2 atoms): 256 s on 8 vCPUs (AMD EPYC).", "r²SCAN force constants by finite differences, in our DFT code (180 atoms): 425 s on 8 vCPUs (Intel Xeon).", "single points in r²SCAN, HSE06, DD-PBE0, HISS, with the search for lower states, in our DFT code (180 atoms): 182 s on one H100.", "single points in HSE06, with the search for lower states, in our DFT code (180 atoms): 45 s on one H100."]}